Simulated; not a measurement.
{"formula": "B4C", "space_group": "R-3m", "property": "point defect", "of": {"defect": "Si on C's site", "site": ["C", "3a", 0, 0, 0]}, "method": {"name": "HSE06 supercell at one k-point, with the atoms held where r²SCAN left them after a search in PBEsol, and corrected for its size", "program": "VASP 6.6.1, with our DFT code for the band gap and the permittivities, and pydefect 0.10.1 for the correction", "known_error": "This sort of defect wasn't checked systematically, but donors' levels deeper than 0.1 eV were 0.3 eV from measured ones on average, and anion vacancies' 0.5 eV."}, "notes": ["An electron that might trap itself beside it wasn't sought. Only the nearest neighbours are listed, so longer bonds may be left out.", "The remaining notes are on the crystal's structure and ground state.", "A real form can lie above another if it is made at high pressure or temperature. DFT can also misrank two forms, as r²SCAN puts rutile above anatase, and hcp Co above bcc.", "The gap in r²SCAN is typically 20 to 30% too narrow, by our tests."], "caution": "Some of these results are doubtful; see the notes after them.", "structure": {"cell": {"a": 5.632, "c": 12.076}, "sites": [["B", "18h", 0.1079, 0.8921, 0.3861], ["B", "18h", 0.166, 0.834, 0.1404], ["C", "3a", 0, 0, 0], ["C", "6c", 0, 0, 0.1098]], "relaxed_in": "r²SCAN", "starting_structure": "a calculated one from the Alexandria database"}, "values": {"host_band_gap_eV": 2.53, "stable_charges": [1, 0], "transition_levels": [{"charges": "+1/0", "above_valence_band_eV": 0.68, "below_conduction_band_eV": 1.85}]}, "ground_state": {"method": "r²SCAN", "program": "our DFT code", "energy_above_hull_meV_per_atom": 78, "magnetic_order": "none"}, "notes_on_the_results": {"notes": ["Charges from +2 to −2 were calculated, in a supercell of 120 atoms whose images lie 10.3 Å apart. There, at one mean-value k-point, away from Γ, VASP relaxed 16 defect structures with PBEsol, and then, with r²SCAN, the best at each charge that the defect held. A relaxation stops, often at its first step in the second functional, once it is predicted to gain under 4 meV more in the first or 8 meV in the second, and that gain is counted. One that runs out of steps may have up to 50 meV left. The size correction (after Kumagai and Oba) uses a static permittivity of 7.9 to 10.4 by axis. Of two sites it is on the one that is lowest at a charge of 0, by 3.89 eV in PBEsol. Its other charges were started only there, and on another site its levels may differ.", "VASP then ran HSE06 on three of the defect's structures and on the perfect cell, with the atoms held. Those are the states that were stable in r²SCAN or might become so, and the hybrid hasn't tested any other charge. The valence-band top is the perfect cell's highest level, moved by r²SCAN's step from its k-point to the true top, and the gap of 2.5 eV is HSE06's by our DFT code.", "As the Fermi level rises through the gap, the defect's charge goes from +1 to 0. (+1/0) lies 0.68 eV above the valence-band top and 1.85 eV below the conduction-band bottom. No negative state was found to be stable in the gap.", "Counting from the valence-band top, the study from r²SCAN's energies, in the same gap, has (+2/+1) at 0.22 eV; (+1/0) at 0.90 eV. Not all of that study's levels are settled.", "At a charge of 0, it has 2 C at 1.74 Å and 1 B at 2.10 Å, where C had 2 C at 1.33 Å, and lies 0.8 Å off the site. At a charge of +1, with one unpaired electron and 48% of the atoms' spin on two C, it has 2 C at 1.80 Å and 3 B at 2.06 to 2.13 Å, where C had 2 C at 1.33 Å, and lies 0.9 Å off the site.", "HSE06 often makes so wide a gap too narrow, by a few tenths of an eV or, in the widest, by over 2 eV, so levels may lie further from one edge or both than is given, and one just inside the true gap may be missed.", "The remaining notes are on the crystal's structure and ground state.", "The crystal lies 78 meV per atom above another structure of this formula, one from the Materials Project in space group Cm."]}, "run_times": {"this_property": ["Our DFT code, r²SCAN single point (15 atoms, 80 k-points): 3 s on 4 vCPUs (AMD EPYC).", "Our DFT code, HSE06 single point with band energies (15 atoms, 80 k-points, bands at 5 k-points): 31 s on 16 vCPUs (AMD EPYC).", "Our DFT code, r²SCAN single point with band energies (15 atoms, 175 k-points, bands at 4 k-points): 7 s on 4 vCPUs (AMD EPYC).", "Our DFT code, r²SCAN DFPT Γ-point phonons, permittivity and Born charges with their ground state (15 atoms, 175 k-points, further k-points of its own for the field's response): 18 s on 16 vCPUs (AMD EPYC).", "pydefect, finite-size charge corrections, 17 runs: 2 to 3 s each on 4 vCPUs (AMD EPYC), summing to 36 s.", "Its runs, timed or not, include those on the perfect crystal, and the semilocal search for the defect's structures."]}}